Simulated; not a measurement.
{"series": "Mo(CH2CHCH2)Cp(CO)2* → Mo(CH2CHCH2)Cp(CO)* + CO* (Cp is cyclopentadienyl, C5H5) on Mo(321)", "what_changes": "the layer that covers the face", "about": "These values are gathered from the members' own records, and the series may have further members that aren't given here. A pair of members is compared in the methods that have both. The methods disagree on it if two put it in opposite orders, each by more than any stated margin, and it's otherwise too close to tell if one is within that margin. Signs are counted likewise. A percentage is null where the mean size is within the margin. Agreement between methods doesn't show that they're right.", "quantities": [{"quantity": "the top above the free molecule, in eV", "methods_and_checks": ["Plane-wave PAW DFT. rev-vdW-DF2 made the structures and vibrations, from starts that learned potentials proposed, and r²SCAN+rVV10, optB88-vdW and RPBE are single points on those structures. optB88-vdW is close kin to rev-vdW-DF2, so their agreement shows little. RPBE has no dispersion, so it binds large fragments too weakly, to the slab and to each other. A star marks what is adsorbed. Energies are electronic, with no zero-point energy unless they say so. PET-MAD ran with D3 dispersion. A covered cell keeps its whole layer, and no barrier to getting through that is counted. Against 15 barriers of small molecules on Ru, Rh, Ir and NiAl, derived from measurements (three are those of functionals that match molecular beams, one of them RPBE), the mean absolute error was 0.41 eV (46% of the mean size) in rev-vdW-DF2, 0.50 (55%) in r²SCAN+rVV10, 0.35 (39%) in optB88-vdW and 0.16 (18%) in RPBE. On average rev-vdW-DF2 put the 7 from the gas 0.56 eV (77%) too low, the 5 splittings on the surface 0.29 eV (31%) too low and the 3 recombinations 0.28 eV (22%) too high. In rev-vdW-DF2, 29 differences between them of over 0.2 eV (0.87 on average) were 58% off, and 86% had the right sign. So rev-vdW-DF2 missed our pass mark (0.2 eV and 25%, with differences under 50% off and 85% right in sign). RPBE met it. Trends between faces are barely tested. No measured case had a halogen, a precursor or a large ligand, or was on Mo or a silicide. That check is of clean faces. Among spectators only two values were checked, water's binding among O on Ru and CO's barrier to burning among O on Rh (with 0.44 of a layer, against the measured 0.5), and the mean absolute error was 0.18 eV (20% of the mean size) in rev-vdW-DF2, 0.33 (37%) in r²SCAN+rVV10, 0.18 (21%) in optB88-vdW and 0.27 (30%) in RPBE. These are too few for a pass."], "members": [{"member": "none", "rev-vdW-DF2": -5.19, "r²SCAN+rVV10": -5.85, "optB88-vdW": -4.72, "RPBE": -1.98}, {"member": "(Cp)*, 3 in the cell, or 1.8 a nm² (Cp is cyclopentadienyl, C5H5)", "note": "Its own record lists doubts.", "rev-vdW-DF2": -4.67, "r²SCAN+rVV10": -5.39, "optB88-vdW": -4.33, "RPBE": -0.82}, {"member": "CH2CHCH2*, 3 in the cell, or 1.8 a nm²", "note": "Its own record lists doubts. ", "rev-vdW-DF2": -4.79, "r²SCAN+rVV10": -5.44, "optB88-vdW": -4.27, "RPBE": -0.93}, {"member": "CO*, 11 in the cell, or 6.6 a nm²", "note": "The saddle's mode hardly changes the reacting Mo–C distance, so it's mainly another motion, such as a turn, a slide or an approach to the slab. Its own record lists doubts.", "rev-vdW-DF2": -3.49, "r²SCAN+rVV10": -3.68, "optB88-vdW": -3.36, "RPBE": -0.41}, {"member": "H*, 18 in the cell, or 10.8 a nm²", "note": "Its own record lists doubts.", "rev-vdW-DF2": -2.73, "r²SCAN+rVV10": -3.2, "optB88-vdW": -2.22, "RPBE": 0.71}, {"member": "NH*, 18 in the cell, or 10.8 a nm²", "note": "On the lowest proposed path DFT couldn't converge this step's saddle, so the barrier is only an estimate, which may be too high or too low. Its own record lists doubts.", "rev-vdW-DF2": 0.75, "r²SCAN+rVV10": 0.56, "optB88-vdW": 0.51, "RPBE": 1.97}, {"member": "O*, 18 in the cell, or 10.8 a nm²", "note": "Its own record lists doubts.", "rev-vdW-DF2": 0.51, "r²SCAN+rVV10": 0.1, "optB88-vdW": 0.63, "RPBE": 3.55}], "agreement": {"margin": 0.05, "all methods but RPBE": {"on_each_member's_sign": {"agree": 7, "disagree": 0}, "on_each_pair's_order": {"agree": 19, "disagree": 2}}, "all methods": {"on_each_member's_sign": {"agree": 6, "disagree": 1}, "on_each_pair's_order": {"agree": 19, "disagree": 2}}, "r²SCAN+rVV10 against rev-vdW-DF2": {"on_each_member's_sign": {"agree": 7, "disagree": 0}, "on_each_pair's_order": {"agree": 20, "disagree": 0, "too_close_to_tell": 1}, "mean_difference": -0.47, "mean_absolute_difference_as_percent_of_the_mean_size": 14.9, "mean_absolute_difference_in_changes_between_members_as_percent_of_their_mean_size": 9.1}, "optB88-vdW against rev-vdW-DF2": {"on_each_member's_sign": {"agree": 7, "disagree": 0}, "on_each_pair's_order": {"agree": 19, "disagree": 2}, "mean_difference": 0.264, "mean_absolute_difference_as_percent_of_the_mean_size": 10.5, "mean_absolute_difference_in_changes_between_members_as_percent_of_their_mean_size": 11.2}, "RPBE against rev-vdW-DF2": {"on_each_member's_sign": {"agree": 6, "disagree": 1}, "on_each_pair's_order": {"agree": 20, "disagree": 1}, "mean_difference": 3.1, "mean_absolute_difference_as_percent_of_the_mean_size": 98.1, "mean_absolute_difference_in_changes_between_members_as_percent_of_their_mean_size": 32.6}}}]}